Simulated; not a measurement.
{"formula": "AgCuP2O6", "space_group": "C2/c", "property": "refractive index and optical absorption", "method": {"name": "r²SCAN by independent particles, moved to HSE06's gap, without excitons, local fields, phonons or spin–orbit coupling", "program": "dft", "known_error": "In our tests on 54 crystals with direct gaps over 1.2 eV, it missed the refractive index measured below the gap by 3% on average, while Abbe numbers were about a quarter too high, and absorption near the edge was often only half the measured."}, "notes": ["The onsets share the error of HSE06's gap. In our tests on 80 compounds of Cu or Ag, HSE06 missed the measured gap by 0.35 eV on average, and was usually too narrow.", "The remaining notes are on the crystal's structure and ground state.", "r²SCAN binds monovalent Cu in oxides too weakly against divalent Cu and the metal, by about 0.1 eV for each Cu atom in our test against measurement. So it makes Cu₂O unstable against CuO and Cu, though the real one is stable.", "r²SCAN puts Cu's and Ag's filled d levels too high, so such a compound's gap is typically 0.8 to 1.5 eV too narrow, and can close."], "structure": {"cell": {"a": 10.703, "b": 10.682, "c": 4.721, "beta": 106.02}, "sites": [["Ag", "4e", 0, 0.1127, 0.25], ["Cu", "4e", 0, 0.7195, 0.25], ["P", "8f", 0.2093, 0.4187, 0.2155], ["O", "8f", 0.1307, 0.3043, 0.1038], ["O", "8f", 0.1465, 0.0898, 0.7051], ["O", "8f", 0.16, 0.4675, 0.4871]], "relaxed_in": "r²SCAN", "starting_structure": "a calculated one from the Alexandria database"}, "values": {"refractive_index_at_long_wavelengths": 1.73, "electronic_permittivity": 2.99, "refractive_index_at_589_nm": 1.75, "refractive_index_at_589_nm_by_polarisation": {"along c": 1.74, "perpendicular to the bc plane": 1.76, "along b": 1.76}, "birefringence_at_long_wavelengths": 0.021, "birefringence_at_589_nm": 0.025, "abbe_number": 39, "onset_of_direct_absorption_at_1_per_μm_eV": 3.71, "onset_above_band_gap_eV": 0.39, "onset_of_direct_absorption_at_10_per_μm_eV": 6.75, "direct_absorption_at_589_nm_per_μm": 0, "efficiency_of_an_ideal_solar_cell_0.5_μm_thick_by_direct_absorption_percent": 0.8}, "ground_state": {"method": "r²SCAN", "program": "dft", "energy_above_hull_meV_per_atom": 83, "magnetic_order": "none"}, "notes_on_the_results": {"notes": ["Every transition is moved up by 1.41 eV, which makes the least direct gap 3.37 eV, as in HSE06. The band gap in HSE06 is 3.32 eV, and without phonons nothing is absorbed between the two.", "The transition across r²SCAN's least direct gap, at Γ, is weak: its Kane energy 2|p|²/m is 0.05 eV, as a mean over polarisations. No transition at that point up to 3.0 eV higher has a mean Kane energy of 1 eV.", "Direct absorption that is under 1 per μm, but can still matter in a thick piece, begins at the least direct gap of 3.37 eV.", "Some polarisation reaches 1 per μm at 3.53 eV, and at 4.08 eV all of them do, a spread of 0.54 eV. The first polarisation lies along b and the last at 50° from c, 90° apart.", "Up to 10 eV, the mean ε₂, smoothed by 0.1 eV, has a peak of 0.54 at 5.5 eV."]}, "run_times": {"this_property": ["HSE06 single point with band energies (20 atoms, 36 k-points, bands at 4 k-points): 32 s on 16 vCPUs (AMD EPYC).", "r²SCAN single point with independent-particle optics, 2 runs (20 atoms, 75 k-points): 31 s (1 k-point for the optics, 29 empty bands) and 10 min (58 empty bands, k·p interpolation between the k-points) on 4 vCPUs (AMD EPYC).", "Together these used 50 vCPU-minutes."]}}